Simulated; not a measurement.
{"material": "CsBi2", "space_group": "Fd-3m (227)", "method": "Plane-wave PAW DFT in our DFT code, on a perfect, fully ordered crystal, which may really be disordered, or stable only at another pressure or temperature. The main method, r²SCAN, relaxed it at 0 K within its space group, and searched its primitive cell for a lower electronic or magnetic state. Its Fermi surface is in r²SCAN, PBEsol, LAK (the meta-GGA of Lebeda, Aschebrock and Kümmel), HSE06 and r²SCAN with spin–orbit coupling, all from that structure and any moments, with no further search. Spin–orbit coupling is left out unless it's named. The interpolated bands were cut into sheets at a row of energies, for a thermal mean at 295 K, and Chambers's formula was summed over the electrons' semiclassical orbits on them, without magnetic breakdown. Except in any section on phonons, the scattering isn't calculated. Every state is assumed to have either the same mean free path λ or the same relaxation time, whose size then cancels from the weak-field Hall coefficient. In r²SCAN, PBEsol, LAK and HSE06 the sheets are the program's coarser ones, since the run with the usual ones failed. The Hall tensors for assumed scattering in r²SCAN, PBEsol, LAK and HSE06, at 295 K, and any bands' parts of them, come instead from further runs, in which our own code summed the weak-field limit of Chambers's formula over the sheets' triangles, with no orbits. Those sheets were cut at the usual accuracy, though in r²SCAN, LAK and HSE06 without the program's optional refinement.", "definitions": "The Hall tensor R is that of E = (R B) × J, and is negative for electrons. Its mean is a third of its trace. The Hall density is 1/|eR|, from that mean, and counts the carriers only for a single round pocket. ρλ is the resistivity times an equal path, and its mean is that of the mean conductivity. The Hall mobility is the size of the mean R over the mean resistivity, so in an anisotropic metal it mixes directions. It's left out where the anisotropy is extreme, or puts it above the mobility for every choice of axes. The ballistic conductance is per area of the named plane. x lies along a, y in the plane of a and b, and z at right angles to both.", "tests": "Our tests, as shares of a Hall tensor's largest component (or of 0.5e-10 m³/C, if that is more), for assumed scattering: in the main method, finer meshes and sheets moved about 4,000 metals' tensors at 0 K by a median 0.3%, about one in 100 by over 10%, and the worst by 56%. Our own sum over the triangles stands in for the orbits where the usual sheets failed, where ρλ differs over tenfold between directions, or where the tensors at 0 and 295 K lie very far apart. In PBEsol, VASP with BoltzTraP2 repeated 131 cells of up to 8 atoms within a median 2.5% for equal paths and 5% for equal times, though a tenth were over about 20% off, and the worst 73%. The finer settings moved the mean transverse magnetoresistance at 100 T nm by a median 0.3% of itself and up to 20%, where it's over 0.001%. HSE06's k-mesh is twice as coarse as the others', and neither it nor the phonons' meshes were tested.", "lab_check": "Our Hall coefficients missed their lab check, which was fixed beforehand for equal paths. In 15 nonmagnetic compounds at room temperature, two of them silicides and none an aluminide, the main method's differed from the measured ones by a median 59%, with one sign wrong, and 5 of 14 elements' signs were wrong too. For equal times the compounds' differed by 57%, with no sign wrong. With the phonons' own scattering they differed by 39%, with no sign wrong, in the 14 that gave a value. Most of the measurements are of films or were read off figures, and three doubtful ones were left out. Other studies of three of our worst misses, which we looked for only afterwards, differ from those used by up to tenfold and lie nearer to ours, so these figures may overstate our errors up to twofold.", "series": ["Crystals in Fd-3m with 4 Bi and 2 X in the primitive cell: Hall coefficients"], "doubts": ["Dispersion may matter to its structure, and was left out, so any weakly bound layers or chains may lie too far apart.", "Some of these results are doubtful; see the notes after them."], "with_the_phonons'_scattering": "Its phonons weren't calculated, so its stability is unchecked too.", "Hall_coefficient_at_295_K_for_assumed_scattering_1e-10_m3_C": {"r²SCAN": {"equal_mean_free_paths": -0.429, "equal_relaxation_times": -0.727}, "PBEsol": {"equal_mean_free_paths": -0.441, "equal_relaxation_times": -0.079}, "LAK": {"equal_mean_free_paths": -0.45, "equal_relaxation_times": -0.731}, "HSE06": {"equal_mean_free_paths": -0.438, "equal_relaxation_times": -0.58}, "r²SCAN with spin–orbit coupling": {"equal_mean_free_paths": -3.49, "equal_relaxation_times": 0.393}}, "its_mean_for_equal_paths": {"sign": "All 5 methods with a value have it negative, though they share that assumption.", "range_across_methods_1e-10_m3_C": 3.06, "as_percent_of_their_mean_size": 290.0, "equal_times_give_the_opposite_sign_in": ["r²SCAN with spin–orbit coupling"]}, "from_that_mean": {"r²SCAN": {"sign": "as of electrons", "Hall_density_1e22_per_cm3": 14.6, "Hall_density_per_atom": 5.66, "Hall_mobility_for_each_nm_of_path_cm2_V_s": 0.278}, "PBEsol": {"sign": "as of electrons", "Hall_density_1e22_per_cm3": 14.1, "Hall_density_per_atom": 5.5, "Hall_mobility_for_each_nm_of_path_cm2_V_s": 0.28}, "LAK": {"sign": "as of electrons", "Hall_density_1e22_per_cm3": 13.9, "Hall_density_per_atom": 5.39, "Hall_mobility_for_each_nm_of_path_cm2_V_s": 0.297}, "HSE06": {"sign": "as of electrons", "Hall_density_1e22_per_cm3": 14.2, "Hall_density_per_atom": 5.53, "Hall_mobility_for_each_nm_of_path_cm2_V_s": 0.282}}, "by_band_in_r²SCAN_for_equal_paths": {"about": "The bands near the Fermi level, upwards in energy, but for those with next to no part. Two that a screw axis sticks together on a face of the zone count as one.", "bands": [{"percent_of_the_conductivity": 35.4, "part_of_the_mean_Hall_coefficient_1e-10_m3_C": 4.52}, {"percent_of_the_conductivity": 54.3, "part_of_the_mean_Hall_coefficient_1e-10_m3_C": -2.12}, {"percent_of_the_conductivity": 7.7, "part_of_the_mean_Hall_coefficient_1e-10_m3_C": -2.06}, {"percent_of_the_conductivity": 2.6, "part_of_the_mean_Hall_coefficient_1e-10_m3_C": -0.76}]}, "magnetoresistance": {"about": "The rise of the resistivity in a field, in % and to no finer than 0.001, for equal paths. It depends only on the field times the path. A mean is over fields and currents along x, y and z. These values have no lab check.", "transverse_mean": {"r²SCAN": {"100 T nm": 3.6, "1000 T nm": 76.0}, "PBEsol": {"100 T nm": 3.3, "1000 T nm": 74.0}, "LAK": {"100 T nm": 3.7, "1000 T nm": 77.0}, "HSE06": {"100 T nm": 3.6, "1000 T nm": 75.0}, "r²SCAN with spin–orbit coupling": {"100 T nm": 1.4, "1000 T nm": 49.0}}, "longitudinal_mean": {"r²SCAN": {"100 T nm": 2.5, "1000 T nm": 48.0}, "PBEsol": {"100 T nm": 2.3, "1000 T nm": 46.0}, "LAK": {"100 T nm": 2.6, "1000 T nm": 48.0}, "HSE06": {"100 T nm": 2.5, "1000 T nm": 48.0}, "r²SCAN with spin–orbit coupling": {"100 T nm": 1.5, "1000 T nm": 45.0}}}, "Fermi_surface": {"r²SCAN": {"rho_lambda_1e-16_ohm_m2": 15.4, "mean_speed_1e5_m_s": 11.1, "ballistic_conductance_1e15_S_m2": {"(001)": 0.481, "(110)": 0.49, "(111)": 0.437}}, "PBEsol": {"rho_lambda_1e-16_ohm_m2": 15.8, "mean_speed_1e5_m_s": 10.2, "ballistic_conductance_1e15_S_m2": {"(001)": 0.472, "(110)": 0.479, "(111)": 0.43}}, "LAK": {"rho_lambda_1e-16_ohm_m2": 15.2, "mean_speed_1e5_m_s": 11.3, "ballistic_conductance_1e15_S_m2": {"(001)": 0.489, "(110)": 0.498, "(111)": 0.444}}, "HSE06": {"rho_lambda_1e-16_ohm_m2": 15.6, "mean_speed_1e5_m_s": 12.0, "ballistic_conductance_1e15_S_m2": {"(001)": 0.477, "(110)": 0.485, "(111)": 0.434}}, "r²SCAN with spin–orbit coupling": {"rho_lambda_1e-16_ohm_m2": 22.5, "mean_speed_1e5_m_s": 7.74, "ballistic_conductance_1e15_S_m2": {"(001)": 0.33, "(110)": 0.334, "(111)": 0.316}}}, "at_0_K": {"Hall_coefficient_1e-10_m3_C": {"r²SCAN": {"equal_mean_free_paths": -0.423, "equal_relaxation_times": -0.699}}, "largest_change_of_a_component_with_finer_meshes_and_sheets_in_r²SCAN": {"equal_mean_free_paths": {"1e-10_m3_C": 0.001, "percent_of_the_largest_component": 0.2}, "equal_relaxation_times": {"1e-10_m3_C": 0.019, "percent_of_the_largest_component": 2.7}}}, "copper_calculated_likewise": {"Hall_coefficient_at_295_K_1e-10_m3_C": {"with_the_phonons'_scattering": {"r²SCAN": -0.399, "PBEsol": -0.389, "RPBE": -0.477}, "equal_mean_free_paths": {"r²SCAN": -0.357, "PBEsol": -0.358, "LAK": -0.35, "HSE06": -0.375}, "equal_relaxation_times": {"r²SCAN": -0.452, "PBEsol": -0.453, "LAK": -0.444, "HSE06": -0.472}}, "transverse_magnetoresistance_at_100_T_nm_percent": {"r²SCAN": 0.027, "PBEsol": 0.027, "LAK": 0.027, "HSE06": 0.028}}, "structure_in_r²SCAN": {"conventional_cell": {"lengths_A": [9.7697, 9.7697, 9.7697], "angles_deg": [90.0, 90.0, 90.0]}, "primitive_vectors_A": [[0.0, 4.8848, 4.8848], [4.8848, 0.0, 4.8848], [4.8848, 4.8848, 0.0]], "fractional_sites": [["Cs", 0.75, 0.75, 0.75], ["Cs", 0.5, 0.5, 0.5], ["Bi", 0.125, 0.125, 0.125], ["Bi", 0.125, 0.125, 0.625], ["Bi", 0.125, 0.625, 0.125], ["Bi", 0.625, 0.125, 0.125]]}, "notes_on_the_results": {"doubts": ["In HSE06 the program warned of a possible lower state, with a gap or unpaired spins, though true metals can get that warning too. None was searched for.", "In r²SCAN its bands' parts of the mean Hall coefficient for equal paths nearly cancel, so unequal scattering could change even its sign."]}, "run_times": ["r²SCAN relaxation of the crystal, with a search for lower electronic states, in our DFT code (6 atoms): 44 s on 32 vCPUs (Intel Xeon).", "r²SCAN Fermi sheets at 295 K, with their orbits in a magnetic field, in our DFT code, in which at least one calculation stopped for want of memory: 79 s on 16 vCPUs (AMD EPYC 9755).", "r²SCAN Fermi sheets at 295 K, with their orbits in a magnetic field, in our DFT code (6 atoms): 58 s on 16 vCPUs (Intel Xeon).", "r²SCAN Fermi sheets at 0 K, with their orbits in a magnetic field, in our DFT code, 2 runs (6 atoms): 50 to 56 s each on 16 vCPUs (AMD EPYC, Intel Xeon).", "PBEsol Fermi sheets at 295 K, with their orbits in a magnetic field, in our DFT code, in which at least one calculation stopped for want of memory: 66 s on 16 vCPUs (Intel Xeon).", "PBEsol Fermi sheets at 295 K, with their orbits in a magnetic field, in our DFT code (6 atoms): 22 s on 16 vCPUs (AMD EPYC).", "LAK Fermi sheets at 295 K, with their orbits in a magnetic field, in our DFT code, in which at least one calculation stopped for want of memory: 53 s on 16 vCPUs (AMD EPYC).", "LAK Fermi sheets at 295 K, with their orbits in a magnetic field, in our DFT code (6 atoms): 104 s on 16 vCPUs (Intel Xeon).", "HSE06 Fermi sheets at 295 K, with their orbits in a magnetic field, in our DFT code, in which at least one calculation stopped for want of memory: 152 s on 16 vCPUs (Intel Xeon).", "HSE06 Fermi sheets at 295 K, with their orbits in a magnetic field, in our DFT code (6 atoms): 80 s on 16 vCPUs (Intel Xeon).", "r²SCAN with spin–orbit coupling Fermi sheets at 295 K, with their orbits in a magnetic field, in our DFT code (6 atoms): 158 s on 16 vCPUs (Intel Xeon).", "r²SCAN Fermi sheets at 295 K, for the sum over their triangles, in our DFT code (6 atoms): 70 s on 16 vCPUs (AMD EPYC).", "PBEsol Fermi sheets at 295 K, for the sum over their triangles, in our DFT code, 2 runs (6 atoms): 16 to 107 s each on 16 vCPUs (AMD EPYC, Intel Xeon).", "LAK Fermi sheets at 295 K, for the sum over their triangles, in our DFT code (6 atoms): 53 s on 16 vCPUs (AMD EPYC).", "HSE06 Fermi sheets at 295 K, for the sum over their triangles, in our DFT code (6 atoms): 31 s on 16 vCPUs (AMD EPYC)."]}